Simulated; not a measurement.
{"formula": "NaAlO2", "space_group": "Pna2_1", "property": "lattice thermal conductivity", "of": {"temperature_K": 300}, "method": {"name": "the phonons' Boltzmann equation with three-phonon, four-phonon and isotope scattering, and wave-like tunnelling between branches, on forces from r²SCAN", "program": "The DFT code, phono3py 4.13 and FourPhonon 1.3, with our own scripts for the force constants", "known_error": "In our test of r²SCAN near 300 K on 44 crystals that are bonded in three dimensions, it lay typically 13% above single crystals' measured values and 50% above polycrystals', and one in ten was off by a factor of 2."}, "notes": ["The crystal is taken as perfectly ordered, and any mixing of its elements on one kind of site, as in a solid solution, would usually lower the conductivity, and greatly if their masses differ widely.", "The conductivity is a mean over directions, for the perfect lattice as it is at 0 K, whether or not that survives to this temperature.", "The force constants were fitted to the forces in 86 randomly displaced supercells, with Born charges found by perturbation theory with r²SCAN.", "The strongest bonds set the cubic forces' share, which says little of a loosely held atom.", "The carriers' medians are weighted by the heat that each mode carries, and that of the free path needn't be the product of the other two. These medians follow whichever modes still carry the heat, so more scattering can raise them.", "Branches are counted from the lowest at each wavevector.", "The phonons' mesh has 441 wavevectors, and a listed mode's share of the heat is that of all its equivalent wavevectors together. The modes nearest Γ also stand for the longer waves that the mesh misses, so their shares, and those of the lowest frequencies, depend on the mesh.", "Tunnelling between branches is in the conductivity, and is left out of the shares of the heat and of the medians.", "An element's sites are numbered in the order in which the structure lists them.", "Wavevectors q are in the reciprocal axes of the conventional cell.", "The remaining notes are on the crystal's structure and ground state.", "The gap in r²SCAN is typically 20 to 30% too narrow, by our tests."], "values": {"conductivity_W_per_m_K": 8.9, "conductivity_by_axis_W_per_m_K": {"a": 7.4, "b": 11, "c": 8.6}, "isotopically_pure_conductivity_W_per_m_K": 8.9, "conductivity_in_100_nm_grains_W_per_m_K": 5.5, "conductivity_by_axis_within_one_100_nm_grain_W_per_m_K": {"a": 4.8, "b": 6.6, "c": 5.2}, "frequency_below_which_heat_is_carried_in_100_nm_grains_cm-1": {"50%": 97, "90%": 282}, "percent_of_heat_by_the_lowest_three_branches_in_100_nm_grains": 64, "lattice_thermal_diffusivity_mm2_per_s": 3.6, "isochoric_heat_capacity_MJ_per_m3_K": 2.43, "heat_carriers": {"median_free_path_nm": 56, "median_speed_km_per_s": 4.0, "median_lifetime_ps": 11, "percent_of_heat_capacity_that_carries_half_the_heat": 0.64}, "frequency_below_which_heat_is_carried_cm-1": {"50%": 72, "90%": 204}, "percent_of_heat_by_frequency_cm-1": {"0 to 50": 33, "50 to 100": 38, "100 to 150": 13, "150 to 200": 6, "200 to 250": 3, "250 to 300": 2, "300 to 350": 1, "over 350": 4}, "percent_of_heat_by_branch": {"1": 29, "2": 32, "3": 17, "4": 3, "5": 2, "6": 2, "7 to 48": 16}, "modes_that_carry_the_most_heat": [{"branch": 2, "at": "q = (0, 0, 1/9)", "equivalent_wavevectors": 2, "frequency_cm-1": 35, "speed_km_per_s": 4.8, "lifetime_ps": 95, "percent_of_heat": 4.2}, {"branch": 1, "at": "q = (0, 1/7, 0)", "equivalent_wavevectors": 2, "frequency_cm-1": 34, "speed_km_per_s": 4.9, "lifetime_ps": 80, "percent_of_heat": 3.5}, {"branch": 2, "at": "q = (0, 1/7, 0)", "equivalent_wavevectors": 2, "frequency_cm-1": 34, "speed_km_per_s": 4.9, "lifetime_ps": 78, "percent_of_heat": 3.4}, {"branch": 1, "at": "q = (1/7, 1/7, 1/9)", "equivalent_wavevectors": 8, "frequency_cm-1": 45, "speed_km_per_s": 4.0, "lifetime_ps": 31, "percent_of_heat": 3.3}, {"branch": 2, "at": "q = (1/7, 0, 0)", "equivalent_wavevectors": 2, "frequency_cm-1": 43, "speed_km_per_s": 4.7, "lifetime_ps": 48, "percent_of_heat": 2.7}, {"branch": 2, "at": "q = (0, 1/7, 1/9)", "equivalent_wavevectors": 4, "frequency_cm-1": 41, "speed_km_per_s": 4.3, "lifetime_ps": 40, "percent_of_heat": 2.5}, {"branch": 1, "at": "q = (0, 0, 1/9)", "equivalent_wavevectors": 2, "frequency_cm-1": 24, "speed_km_per_s": 3.4, "lifetime_ps": 110, "percent_of_heat": 2.3}, {"branch": 2, "at": "q = (1/7, 1/7, 1/9)", "equivalent_wavevectors": 8, "frequency_cm-1": 58, "speed_km_per_s": 4.4, "lifetime_ps": 18, "percent_of_heat": 2.2}], "heat_capacity_weighted_anharmonic_linewidth_percent_of_frequency": 1.8, "cubic_forces_at_classical_thermal_displacements_percent_of_harmonic": 16, "four_phonon_percent_of_heat_carrying_phonons_scattering": 8, "tunnelling_percent_of_conductivity": 6}, "structure": {"cell": {"a": 5.388, "b": 7.007, "c": 5.202}, "sites": [["Na", "4a", 0.0674, 0.1227, 0], ["Al", "4a", 0.0621, 0.6259, 0.0174], ["O", "4a", 0.0333, 0.5785, 0.3487], ["O", "4a", 0.1229, 0.1728, 0.4454]], "relaxed_in": "r²SCAN", "starting_structure": "a calculated one from the Materials Project"}, "ground_state": {"method": "r²SCAN", "program": "dft", "energy_above_hull_meV_per_atom": 0, "magnetic_order": "none"}, "notes_on_the_results": {"notes": ["The conductivity would be 9% higher without four-phonon scattering, and unchanged in the relaxation-time approximation.", "Our own correction for the longest sound waves, which phono3py's mesh samples poorly, gives 16% of the conductivity.", "The grains' walls are taken to scatter every phonon. The conductivity in grains includes 0.53 W/(m K) of tunnelling, which was calculated again with the walls' scattering added to the modes' widths. The values by axis within one grain include tunnelling.", "Tunnelling isn't calculated again for the mean values without four-phonon scattering and with one isotope of each element, but is held at 0.52 W/(m K).", "By the fitted force constants, the lowest optical mode at Γ is 129 cm⁻¹, with 48% of its kinetic energy on O (31% on O1 and 17% on O2), 33% on Na and 18% on Al; and the lowest mode of the waves that double the cell, at q = (0, 1/2, 1/2), is 83 cm⁻¹, with 47% of its kinetic energy on O (24% on O2 and 22% on O1), 43% on Na and 11% on Al. A mode can be low because its atoms are heavy, so these shares needn't show which atom is held most loosely.", "A separate calculation of its harmonic spectrum, by frozen waves, found no imaginary mode at its own wavevectors."]}, "run_times": {"this_property": ["Drawing of randomly displaced supercells: 2 s on 4 vCPUs (AMD EPYC).", "r²SCAN single point, 58 runs: from 6 s (64 atoms, 2×2×2 k-mesh) to 13 s (80 atoms, 2×2×2 k-mesh) on 16 vCPUs (AMD EPYC), summing to 8.0 min.", "r²SCAN single point, 32 runs: from 11 s (48 atoms, 6 k-points) to 26 s (48 atoms, 2×2×2 k-mesh) on 4 vCPUs (AMD EPYC), summing to 8.9 min.", "r²SCAN DFPT permittivity and Born charges with their ground state (16 atoms, 54 k-points, further k-points of its own for the field's response): 12 s on 16 vCPUs (AMD EPYC).", "phono3py and FourPhonon, phonon Boltzmann transport with three-phonon scattering and randomly sampled four-phonon processes, after a fit of force constants to given forces (16 atoms, 441 three-phonon q-points): 5.3 min on 16 vCPUs (AMD EPYC).", "Together these used 4.2 vCPU-hours."]}}